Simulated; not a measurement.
{"property": "core-level binding energies and their shifts (XPS)", "surface": "bare Al(111)", "species": "Zr(NMe2)4 (tetrakis(dimethylamido)zirconium), adsorbed whole. 2 of its N are each bonded to 1 Al of the surface; its Zr is bonded to 2 Al of the surface.", "structure_from": "r²SCAN+rVV10 in our DFT code relaxed it, after a search with a learned potential. It's the lowest structure found in which the adsorbate stays whole, and its reactions, which may lead lower, weren't searched for. In that functional it lies at -1.96 eV from the clean slab and the free adsorbate.", "series": ["Core levels after adsorption of compounds of Zr on bare Al(111), changing the ligands", "Core levels after adsorption of the compounds M(NMe2)4 on bare Al(111), changing the central atom M", "Core levels after adsorption of Zr(NMe2)4 on the close-packed faces of bare metals, changing the metal"], "slab": "The slab was cut from the bulk crystal, with 4 atomic layers. The lowest 2 are held at the bulk's places. Here its cell has 64 Al, Zr, 8 C, 4 N and 24 H in all, on 1.10 nm², which makes 0.91 of the added species per nm².", "definition": "A binding energy is the energy that takes one electron out of that atom's core shell, with the other electrons relaxed and the nuclei held, as in the main line of an X-ray photoelectron spectrum (XPS). It counts from the Fermi level. For a shift from a gas, the clean face's work function is added. A shift is this line less the other, so that a positive one is a higher binding energy. Its initial-state part is the change in the depth of the shell's Kohn–Sham level without a hole, and its final-state part is the rest, which is negative where the hole is better screened. Satellites, multiplets and vibrations are left out.", "method": "Plane-wave PAW DFT in VASP 6.6.1, in r²SCAN, RPBE and PBEsol, all on that one structure, with a cutoff of 450 eV, real-space projectors, Gaussian smearing of 0.15 eV, a Γ-centred 3×3 mesh, and the Coulomb kernel cut off across the vacuum. The PAW files are Al_GW, Zr_sv, C, N_GW and H. Each energy is the difference of two self-consistent total energies, with and without the hole (ΔSCF). The hole is spherical and has no spin, and the rest of the core is frozen. The runs have no spin. The electron goes to the Fermi level. Our own classical correction, for a charge and its mirror image with the calculated dipole, takes out the repulsion of the hole's periodic images. Charges are Bader's, from critic2, and count the hole's own. They're only a rough guide to a shift, since a hole makes its atom's basin swell, and the border between two atoms of one element moves easily. So a species' gain of Bader electrons overstates what the hole draws from the slab, most of all where its atom is bonded to the surface. A bond here is a distance within about 0.4 Å of the sum of two covalent radii.", "scale": "The calculation gives only differences, so each functional is made to match one measured line of each element, which no shift depends on: Zr 3d5/2 at 178.8 eV from the Fermi level in zirconium (as given by the X-Ray Data Booklet); N 1s at 405.52 eV in NH3 gas (as given by Jana and Herbert, 2023); C 1s at 290.84 eV in CH4 gas (as given by Wang and Chong, 2025); Al 2p3/2 at 72.7 eV from the Fermi level in aluminium (as given by Preobrajenski et al., 2021).", "known_errors": "Our lab check was on faces of metals, clean and with atoms or small molecules. r²SCAN missed 19 measured shifts of the substrate's own top atoms by 0.07 eV on average, or 20% of their mean size (RPBE by 0.06 eV and PBEsol by 0.06 eV), and by 0.1 at most, and had the right sign in 15 of the 15 of 0.2 eV or more. It missed 34 binding energies by 0.20 eV on average, or 0.05% (RPBE by 0.26 eV and PBEsol by 0.27 eV), and by 0.7 at most. In a change of those from one species or surface to another it missed by 0.29 eV, or 23% of the changes' mean size. That met our own marks. It had no case like this one, with such a species on this sort of substrate, so these values' errors may be larger. A transition metal's own line in a compound is less sure: r²SCAN missed 6 measured shifts of Ti, Cr, Fe and Co between gases by 0.45 eV on average, or 18% (HSE06 by 0.30 eV). The scale of Zr is set in a metallic crystal, and carries over to other materials less well. On such scales r²SCAN's binding energies of gases were off from measurements by -0.1 to +0.1 eV for Sn, -1.2 to -0.3 eV for Ti, -1.1 to -0.3 eV for Cr, +0.3 to +0.4 eV for Fe and +0.2 to +0.9 eV for Co (at most 0.3%), and no other element was tested. A distance between such a line and another element's has that error too, and shifts between like compounds should be surer. On the molecules by which we chose the PAW files, r²SCAN's shifts differed on average from those of all-electron PySCF, whose whole core relaxes, by 0.05 eV for Zr (2%; 4 molecules; 0.05 eV in the final-state part alone), 0.04 eV for N (1%; 8 molecules; 0.02 eV in the final-state part alone), 0.05 eV for C (1%; 10 molecules; 0.03 eV in the final-state part alone) and 0.15 eV for Al (6%; 6 molecules; 0.09 eV in the final-state part alone). In tests on Al, Cu or Ru, a line moved by 0.02 eV on average and 0.07 at most with the holes twice as far apart, at the same coverage (6 holes, in PBEsol); by 0.01 eV on average and 0.02 at most with a finer k-mesh (6 holes, in PBEsol); by 0.04 eV on average and 0.14 at most with a cutoff of 600 eV and exact projectors (6 holes, in r²SCAN). At the top of a tall species the holes' distance moved one by 0.11 eV. No thicker slab of a metal was tested. No shift of a surface species from a free molecule was checked against measurements, and such a one also has the error of the face's vacuum level. The lines are for this coverage, and include the field of the species in the other cells. In three PBEsol tests outside metals, a quarter of the coverage moved a line by 0.14 to 0.37 eV, or 14 to 27% of the species' change to the vacuum level. A line also depends on its structure: bonds 0.02 Å shorter moved one molecule's Hf 4f by 0.22 eV.", "substrate": {"about": "Its own lines are of a hole in a supercell of 64 atoms of the bulk crystal, at the slab's calculated lattice. The scales' crystals have lattices of their own, so even a pure metal's line can differ a little from the one that sets its scale.", "binding_energy_eV": {"Al 2p3/2": {"r²SCAN": 72.65, "RPBE": 72.64, "PBEsol": 72.64}}, "clean_face's_work_function_eV": {"r²SCAN": 4.07, "RPBE": 3.97, "PBEsol": 4.1}, "work_function_with_the_species_in_r²SCAN_eV": 2.86}, "lines": [{"line": "Zr 3d5/2", "atom": "Zr1", "which_is": "Zr in Zr(NMe2)4, bonded to 4 N, and to 2 Al of the surface", "atoms_like_it_with_itself": 1, "bond_lengths_ang": {"N": [2.05, 2.05, 2.38, 2.39], "surface Al": [3.11, 3.14]}, "height_over_the_clean_face's_outermost_heavy_atom_ang": 2.9, "binding_energy_eV": {"r²SCAN": 180.44, "RPBE": 180.3, "PBEsol": 180.19}, "shifts": [{"from": "free Zr(NMe2)4's Zr bonded to 4 N", "eV": {"r²SCAN": -0.71, "RPBE": -0.76, "PBEsol": -0.64}, "initial-state_part_in_r²SCAN_eV": 1.99, "final-state_part_in_r²SCAN_eV": -2.7}], "in_r²SCAN": {"bader_charge_without_and_with_the_hole_e": [2.14, 1.7], "species'_gain_of_bader_electrons_with_the_hole": 1.18, "correction_for_the_hole's_images_already_included_eV": 0.0}}, {"line": "N 1s", "atom": "N2", "which_is": "N in Zr(NMe2)4, bonded to 2 C and Zr, and to Al of the surface", "atoms_like_it_with_itself": 2, "bond_lengths_ang": {"C": [1.47, 1.47], "Zr": [2.39], "surface Al": [1.97]}, "height_over_the_clean_face's_outermost_heavy_atom_ang": 2.6, "binding_energy_eV": {"r²SCAN": 398.64, "RPBE": 398.62, "PBEsol": 398.77}, "shifts": [{"from": "free Zr(NMe2)4's N bonded to 2 C and Zr", "eV": {"r²SCAN": -0.14, "RPBE": -0.2, "PBEsol": -0.14}, "initial-state_part_in_r²SCAN_eV": 1.75, "final-state_part_in_r²SCAN_eV": -1.89}], "in_r²SCAN": {"bader_charge_without_and_with_the_hole_e": [-1.47, -1.31], "species'_gain_of_bader_electrons_with_the_hole": 0.52, "correction_for_the_hole's_images_already_included_eV": -0.02}}, {"line": "C 1s", "atom": "C3", "which_is": "C in Zr(NMe2)4, bonded to 3 H and N", "atoms_like_it_with_itself": 8, "bond_lengths_ang": {"H": [1.09, 1.1, 1.1], "N": [1.47]}, "height_over_the_clean_face's_outermost_heavy_atom_ang": 3.2, "binding_energy_eV": {"r²SCAN": 285.83, "RPBE": 285.77, "PBEsol": 285.75}, "shifts": [{"from": "free Zr(NMe2)4's C bonded to 3 H and N (the mean of 8 such atoms, at 290.89 eV in r²SCAN, which lie from 290.81 to 290.98)", "eV": {"r²SCAN": -0.99, "RPBE": -1.08, "PBEsol": -1.02}, "initial-state_part_in_r²SCAN_eV": 1.01, "final-state_part_in_r²SCAN_eV": -2.0}], "in_r²SCAN": {"bader_charge_without_and_with_the_hole_e": [0.31, -0.8], "species'_gain_of_bader_electrons_with_the_hole": 0.53, "range_of_the_like_atoms'_initial-state_shifts_from_this_one_eV": [-0.01, 0.35], "correction_for_the_hole's_images_already_included_eV": -0.03}}, {"line": "N 1s", "atom": "N4", "which_is": "N in Zr(NMe2)4, bonded to 2 C and Zr", "atoms_like_it_with_itself": 2, "bond_lengths_ang": {"C": [1.45, 1.45], "Zr": [2.05]}, "height_over_the_clean_face's_outermost_heavy_atom_ang": 4.0, "doubt": "With a hole in every cell the work function is under 2 eV, so the species probably draws too many electrons. In one such test, putting the holes twice as far apart cut those by 30%, and the line by 0.11 eV. The hole draws much of an electron from the slab, although it lies over 4 Å above the surface. That state may be weak in a spectrum, whose main line would then lie higher.", "binding_energy_eV": {"r²SCAN": 398.45, "RPBE": 398.45, "PBEsol": 398.61}, "shifts": [{"from": "free Zr(NMe2)4's N bonded to 2 C and Zr", "eV": {"r²SCAN": -0.32, "RPBE": -0.38, "PBEsol": -0.3}, "initial-state_part_in_r²SCAN_eV": 1.45, "final-state_part_in_r²SCAN_eV": -1.77}], "in_r²SCAN": {"bader_charge_without_and_with_the_hole_e": [-1.27, -1.19], "species'_gain_of_bader_electrons_with_the_hole": 0.72, "correction_for_the_hole's_images_already_included_eV": -0.08}}, {"line": "Al 2p3/2", "atom": "Al5", "which_is": "surface Al bonded to 9 Al, and to Zr of the species", "atoms_like_it_with_itself": 2, "bond_lengths_ang": {"Al": "2.81 to 2.86", "species Zr": [3.11]}, "height_over_the_clean_face's_outermost_heavy_atom_ang": 0.1, "binding_energy_eV": {"r²SCAN": 72.42, "RPBE": 72.48, "PBEsol": 72.51}, "shifts": [{"from": "the substrate's own line", "eV": {"r²SCAN": -0.23, "RPBE": -0.16, "PBEsol": -0.14}, "initial-state_part_in_r²SCAN_eV": -0.2, "final-state_part_in_r²SCAN_eV": -0.03}], "in_r²SCAN": {"bader_charge_without_and_with_the_hole_e": [-0.23, -1.58], "correction_for_the_hole's_images_already_included_eV": 0.0}}, {"line": "Al 2p3/2", "atom": "Al6", "which_is": "surface Al bonded to 6 Al, and to N of the species", "atoms_like_it_with_itself": 2, "bond_lengths_ang": {"Al": [2.84, 2.84, 2.89, 2.9, 2.91, 2.91], "species N": [1.97]}, "height_over_the_clean_face's_outermost_heavy_atom_ang": 0.6, "binding_energy_eV": {"r²SCAN": 72.93, "RPBE": 72.96, "PBEsol": 72.94}, "shifts": [{"from": "the substrate's own line", "eV": {"r²SCAN": 0.28, "RPBE": 0.31, "PBEsol": 0.3}, "initial-state_part_in_r²SCAN_eV": 0.24, "final-state_part_in_r²SCAN_eV": 0.04}], "in_r²SCAN": {"bader_charge_without_and_with_the_hole_e": [0.79, -0.35], "correction_for_the_hole's_images_already_included_eV": 0.0}}], "agreement_of_the_functionals": {"shifts_whose_sign_they_agree_on": 6, "shifts_whose_sign_they_disagree_on": 0, "their_mean_span": "0.08 eV, or 18% of the shifts' mean size"}, "clean_face's_top_atoms'_binding_energies_in_r²SCAN_eV": ["Al bonded to 9 Al, 0.0 Å deep: 72.58", "Al bonded to 12 Al, 2.3 Å deep: 72.63"], "structure": {"about": "In Å, with z along the outward normal. The atoms with lines are numbered, and the rest of the species and the slab's nearest atoms follow.", "cell_ang": [[11.281, 0.0, 0.0], [-5.641, 9.77, 0.0], [0.0, 0.0, 24.0]], "atoms": ["Zr1 0.00 0.00 0.00", "N2 0.00 2.37 -0.30", "C3 -1.15 3.04 0.32", "N4 -1.70 0.01 1.15", "Al5 1.40 0.01 -2.78", "Al6 -0.03 2.41 -2.27", "C 1.21 3.00 0.27", "H -1.16 2.86 1.40", "H -1.11 4.13 0.16", "H -2.09 2.68 -0.10", "H 1.26 4.07 0.01", "H 2.12 2.51 -0.09", "H 1.19 2.92 1.37", "C 1.59 0.56 2.51", "N 1.69 0.02 1.17", "C 3.06 -0.33 0.86", "H 2.32 1.37 2.66", "H 0.60 0.97 2.71", "H 1.80 -0.21 3.27", "H 3.15 -0.74 -0.15", "H 3.45 -1.07 1.57", "H 3.71 0.56 0.91", "C -3.07 0.35 0.84", "C -1.60 -0.50 2.50", "H -3.17 0.75 -0.17", "H -3.47 1.10 1.54", "H -3.72 -0.54 0.91", "H -0.60 -0.91 2.70", "H -1.79 0.28 3.25", "H -2.32 -1.31 2.67", "C -1.23 -2.98 0.31", "N -0.03 -2.37 -0.28", "C 1.13 -3.03 0.35", "H -2.14 -2.50 -0.06", "H -1.29 -4.05 0.06", "H -1.21 -2.90 1.40", "H 2.07 -2.67 -0.08", "H 1.14 -2.85 1.43", "H 1.09 -4.12 0.18", "Al -0.01 -2.41 -2.25", "Al -0.03 0.86 -5.05", "Al 2.79 -2.43 -2.88", "Al 4.23 0.01 -2.87", "Al 2.81 2.46 -2.88", "Al -1.45 0.01 -2.79", "Al 1.36 -1.61 -5.12", "Al 2.79 0.81 -5.15", "Al -2.85 2.45 -2.89", "Al -1.43 4.88 -2.87", "Al -2.85 -2.43 -2.87", "Al 1.37 4.89 -2.88", "Al 7.01 0.01 -2.87", "Al -1.42 -4.86 -2.88", "Al 1.38 -4.86 -2.87", "Al -1.42 3.25 -5.15", "Al 1.37 3.25 -5.15"]}, "run_times": ["the ground state of a slab in VASP, in PBEsol and then RPBE and then r²SCAN (101 atoms): 719 s on 16 vCPUs (Intel Xeon).", "a core hole of a slab in VASP, in PBEsol and then RPBE and then r²SCAN, 6 runs (101 atoms): 533 to 981 s each on 16 vCPUs (AMD EPYC, Intel Xeon)."]}